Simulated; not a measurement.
{"property": "binding of a point defect to a dislocation", "host": "SiC", "host_structure": "4H", "dislocation": "basal 90° Shockley partial", "burgers_vector": "1/3⟨1-100⟩, 1.78 Å long", "line": "⟨11-20⟩", "glide_plane": "(0001)", "core": "C core", "form": "glide set, with the double-period reconstruction", "defect": "Ga in place of Si", "series": ["Substitutes for Si, and its vacancy, at the basal 90° Shockley partial (C core; double period) in 4H-SiC, by defect", "Ga in place of Si at the dislocations of 4H-SiC, by dislocation"], "definition": "The defect's energy in the perfect crystal less that at its best place found at the core, each over the same cell without it, so that a positive value means attraction. The defect is defined by the atoms added and removed, and may take any shape. The main value has the Fermi level at the middle of each method's own gap, and on each side the charge that HSE06 makes stable there, among those found. The cores' own bands keep their filling.", "cell": "A periodic cell of 896 atoms, 12.3 Å long along the line, has two straight dislocations of opposite sign, joined by a ribbon of single Shockley stacking fault. Each lies 19 Å from the nearest other, and the cell was strained to cancel its mean stress, except along the line. The two cores are chemically unlike. One dislocation takes the defect.", "method": "Plane-wave PAW DFT in our DFT code, at 0 K, with no vibrations or spin–orbit coupling. Every run has a cutoff of 330 eV (the middle of its fade, and below the program's default for many elements) and Gaussian smearing of 0.01 eV. r²SCAN relaxed the structures, at its own lattice. The values in HSE06 and a dielectric-dependent r²SCAN hybrid (15.1% exact exchange, which is 1/ε∞ in r²SCAN) are single points on those. Each supercell's energy follows our DFT code's search for lower electronic states, magnetic ones included. The reference is a perfect supercell of 896 atoms with the same length along the line. Forces are under 0.02 eV/Å, at the k-point (¼, ¼, ¼). Charged cells have Kumagai and Oba's correction, with r²SCAN's static permittivity (a mean of 10.0), and the two cells are aligned by the potential at the atoms farthest from the cores. A charge counts only where our own test finds its carriers bound to the defect, and not spread through the cell or along a core. A carrier that only a hybrid's own relaxation would trap is missed.", "search": "At the core the learned potential PET-MAD made 64 relaxations, from unlike sites and from random leaps. At each charge of the main search another learned potential relaxed 44 starts. DFT relaxed 15 structures: the lowest of those and some sites picked for their strain or bonding, and at other charges its own lowest and some with a bond opened. The perfect crystal was searched likewise, with 6 in DFT.", "known_errors": "This kind of calculation missed its small check against measurements. In Si, r²SCAN binds neutral O 44% and neutral B 90% more strongly than measured, and neutral Au 53% more weakly, though measurements average over sites. A weaker check of sites, mostly against images of nitride alloys, passed with 9 of 10: in eight cases in GaN, AlN and diamond (four from one experiment) r²SCAN puts the solute on the observed side of the core, as its size alone would, and in GaN it picks the dislocation that gathers more Al, but not the one that gathers more Mg. Binding energies in other hosts, and the charge levels, are unchecked. In 15 repeats, a cell with 1.8 times the atoms changed r²SCAN's binding by 0.025 eV (3%) on average, and by up to 0.08 eV (20%) for a charged dopant in GaAs. In 5, a longer line changed it by 0.016 eV (1%) on average. In 29 random cases, two searches from different seeds, one twice as wide and neither with exchanges of atoms, gave main values within 0.05 eV in 25. For a vacancy and an interstitial in SiC they differed by 0.6 and 0.7 eV (19 and 66%). In 6 cases the energy at some charge differed by over 0.1 eV, so the other charges and the levels are less sure. On 67 bindings in 14 semiconductors, r²SCAN in VASP differed by 0.024 eV (2%) on average, and at most by 0.18 eV (43%), for Cu in InP. That leaves out five in which VASP ended in another spin state, and those in which it gave no value. In 58 tests of r²SCAN, PBEsol and RPBE on small cells, these settings gave forces within 0.5% of those at 600 eV with the default cores.", "charge": {"at_the_core": -1, "in_the_perfect_crystal": -1}, "binding_energy_eV": {"r²SCAN": 0.5, "HSE06": 0.51, "dielectric-dependent r²SCAN hybrid": 0.52}, "agreement": "All find attraction. They span 0.02 eV, or 4% of their mean size.", "by_charge": {"+1": {"r²SCAN at the core": "leaves holes in a band", "r²SCAN in the perfect crystal": "leaves holes in a band"}, "0": {"r²SCAN at the core": "4 C at 2.03–2.09 Å, 1.0 μB", "r²SCAN in the perfect crystal": "4 C at 1.99–2.01 Å, 1.0 μB", "binding_eV": {"r²SCAN": 0.72, "HSE06": 0.96}}, "−1": {"r²SCAN at the core": "4 C at 2.01–2.09 Å, 0.0 μB", "r²SCAN in the perfect crystal": "4 C at 2.00 Å, 0.0 μB", "binding_eV": {"r²SCAN": 0.5, "HSE06": 0.51}}}, "charge_levels": {"about": "Transitions between the charges that count, in eV above the perfect crystal's valence edge, so with no shallow, hydrogen-like ones. HSE06 has only the charges that r²SCAN makes stable in or near its gap, at the core or in the crystal. The core's are given only within the window in which the clean core stays neutral, as judged by the clean array's bands and by opening a bond to trap two carriers.", "r²SCAN": {"crystal's_gap": 2.61, "in_the_perfect_crystal": {"0/−1": 0.13}, "window": [0.48, 2.4], "at_the_core": "none found", "binding_eV_with_the_Fermi_level_at_the_window's_ends": [0.5, 0.5]}, "HSE06": {"crystal's_gap": 3.14, "in_the_perfect_crystal": {"0/−1": 0.17}, "window": [0.49, 2.91], "at_the_core": {"0/−1": 0.62}, "binding_eV_with_the_Fermi_level_at_the_window's_ends": [0.64, 0.51]}}, "by_place": {"about": "r²SCAN's binding at each unlike place that it relaxed, with the charge −1 there and in the perfect crystal. The crystal has hexagonal and cubic sites, and the reference is the lower, so a place of the other sort includes their difference.", "columns": ["x from the core's middle (Å)", "y", "the clean site's volume (% over the crystal's)", "nearest atoms", "binding (eV)"], "rows": [[1.8, 3.1, 6.5, "4 C at 2.01–2.09 Å", 0.5], [-1.0, 3.1, 5.3, "4 C at 1.99–2.08 Å", 0.44], [2.9, 0.6, 7.4, "4 C at 1.95–2.09 Å", 0.36], [0.5, 0.6, 5.9, "4 C at 1.95–2.13 Å", 0.29], [6.2, -9.4, 0.2, "4 C at 1.99 Å", -0.08, "between the dislocations"], [2.6, -1.9, -5.8, "4 C at 1.95–1.99 Å", -0.43]]}, "structures_in_r²SCAN": {"about": "Of the main states. Atoms are given in Å from the guest, with z along the line, and at the core y normal to (0001). The crystal's nearest neighbours are 1.89 Å apart. A Löwdin charge depends on its basis, and suits only a comparison of the two places.", "clean_core": {"period_ang": 6.16, "in_6.16_ang_of_line": {"rings_of_3_4_5_or_7_atoms": {"5": 4, "7": 8}, "atoms_without_their_four_usual_neighbours": {"C bonded to 1 C and 3 Si": 4}}, "shortest_and_longest_bonds_ang": {"Si–C": [1.82, 2.0], "C–C": [1.68, 1.69]}, "least_and_greatest_bond_angle_deg": [92, 136]}, "at_the_core": {"ang_from_the_core's_middle": 3.6, "side": "away from the extra half-plane (stretched)", "clean_site's_Voronoi_volume_percent_over_the_crystal's": 6.5, "clean_site's_neighbours": {"C": 4}, "electron's_potential_energy_at_the_clean_site_over_the_far_atoms'_eV": -0.34, "nearest_atoms": "4 C at 2.01–2.09 Å", "ang_off_its_site": 0.03, "host_atoms_that_moved_over_0.3_bonds": 0, "Lowdin_charge_e": 0.55, "moment_added_to_the_cell_muB": 0.0, "charge_correction_eV": 0.07, "atoms": ["Ga 0.00 0.00 0.00", "C 1.06 -0.59 -1.60", "C 1.09 -0.59 1.62", "C -0.01 2.06 0.00", "C -1.99 -0.63 -0.11", "Si 0.11 0.07 3.06", "Si 1.17 -2.44 -1.44", "Si 0.11 0.07 -3.09", "Si -2.72 0.04 1.47", "Si -0.90 2.62 1.53", "Si -0.90 2.62 -1.54", "Si 1.78 2.63 0.01", "Si 2.79 0.10 -1.53", "Si -2.74 0.04 -1.63", "Si 2.81 0.11 1.56", "Si 1.34 -2.44 1.63", "C 0.37 -3.20 0.23"]}, "in_the_perfect_crystal": {"nearest_atoms": "4 C at 2.00 Å", "ang_off_its_site": 0.0, "host_atoms_that_moved_over_0.3_bonds": 0, "Lowdin_charge_e": 0.53, "moment_added_to_the_cell_muB": 0.0, "charge_correction_eV": 0.07, "atoms": ["Ga 0.00 0.00 0.00", "C -0.94 -0.67 1.63", "C -0.94 -0.67 -1.63", "C 1.88 -0.67 0.00", "C 0.00 2.00 0.00", "Si -0.02 -0.01 -3.08", "Si -0.02 -0.01 3.08", "Si 2.68 -0.01 1.53", "Si 2.68 -0.01 -1.53", "Si -2.66 -0.01 -1.55", "Si -2.66 -0.01 1.55", "Si 1.77 2.53 0.00", "Si -0.88 2.53 1.53", "Si -0.88 2.53 -1.53", "Si 1.79 -2.51 0.00", "Si -0.90 -2.51 -1.55", "Si -0.90 -2.52 1.55"]}}, "run_times": ["r²SCAN relaxation of the host alone in the dipole's cell, with a search for lower electronic states, in our DFT code (896 atoms): 516 s on 32 vCPUs (AMD EPYC).", "a search of a defect's sites and shapes, with the learned potential PET-MAD, 2 runs (896 atoms): 181 to 298 s each on 16 vCPUs (AMD EPYC).", "r²SCAN relaxation of the defect in the dipole's cell, with a search for lower electronic states, in our DFT code, 6 runs (896 atoms): 553 to 3,196 s each on 32 vCPUs (AMD EPYC, Intel Xeon).", "relaxations with a learned potential, and not DFT, 6 runs (896 atoms): 7 to 15 s each on one shared H100.", "r²SCAN relaxation of the defect in the dipole's cell, with a search for lower electronic states, in our DFT code, 9 runs (896 atoms): 50 to 174 s each on one H100.", "HSE06 single point of the defect in the dipole's cell, with a search for lower electronic states, in our DFT code, 2 runs (896 atoms): 64 to 71 s each on one H100.", "HSE06 single point of the host alone in the dipole's cell, with a search for lower electronic states, in our DFT code (896 atoms): 58 s on one H200.", "r²SCAN relaxation of carriers that the clean core traps, in the dipole's cell, with a search for lower electronic states, in our DFT code, 2 runs (896 atoms): 707 to 1,144 s each on 32 vCPUs (AMD EPYC).", "HSE06 single point of carriers that the clean core traps, in the dipole's cell, with a search for lower electronic states, in our DFT code (896 atoms): 91 s on one H200.", "dielectric-dependent r²SCAN hybrid single point of the defect in the dipole's cell, with a search for lower electronic states, in our DFT code (896 atoms): 87 s on one H100.", "dielectric-dependent r²SCAN hybrid single point of the host alone in the dipole's cell, with a search for lower electronic states, in our DFT code (896 atoms): 86 s on one H100.", "r²SCAN relaxation of the host alone in the perfect supercell, with a search for lower electronic states, in our DFT code (896 atoms): 455 s on 32 vCPUs (AMD EPYC).", "r²SCAN relaxation of the defect in the perfect supercell, with a search for lower electronic states, in our DFT code, 2 runs (896 atoms): 1,855 to 2,460 s each on 32 vCPUs (Intel Xeon).", "r²SCAN relaxation of the defect in the perfect supercell, with a search for lower electronic states, in our DFT code, 4 runs (896 atoms): 49 to 70 s each on one H100.", "HSE06 single point of the defect in the perfect supercell, with a search for lower electronic states, in our DFT code, 2 runs (896 atoms): 63 to 111 s each on one H100.", "HSE06 single point of the host alone in the perfect supercell, with a search for lower electronic states, in our DFT code (896 atoms): 61 s on one H200.", "dielectric-dependent r²SCAN hybrid single point of the defect in the perfect supercell, with a search for lower electronic states, in our DFT code (896 atoms): 88 s on one H100.", "dielectric-dependent r²SCAN hybrid single point of the host alone in the perfect supercell, with a search for lower electronic states, in our DFT code (896 atoms): 88 s on one H100."]}